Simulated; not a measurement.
{"material": "amorphous SiO₂/largely crystalline HfO₂ with an oxide layer of 75% Te and 25% La", "family": "dipole layers between amorphous silica and largely crystalline hafnia", "design": {"dopant": "Te", "codopant": "La", "share": 25}, "added_cations_1e14_per_cm2": {"La": 1.81, "Te": 5.44}, "method": "Learned potentials made this structure. NEP89 quenched the two films, and PET-MAD relaxed them, and then, with every mass set to 25 u, melted the middle of the stack at 5000 K, held it at 3200 K for 4.5 ps, cooled it to 1400 K in 9 ps and then to 100 K, and relaxed it. r²SCAN at 500 eV (PAW, Γ point, dipole correction) then relaxed it for up to 12 steps, towards 0.12 eV/Å. Atoms tagged 0 stayed where the potentials put them, and those tagged 2 moved as one body. The undoped stacks' and crystalline oxides' values were calculated beforehand in the DFT code, with the same PAW files. A threshold shift is the vacuum step of a blank, which is the same stack with a layer of HfO₂, less this stack's.", "check_against_measurements": "This method missed its check: for six elements, differences between mean shifts were 0.32 V off, where 0.25 was allowed and predicting no change gives 0.44. That supports a large change's direction, and not its size. The other quantities are unchecked. No measured shift was compared for Te.", "limits": "There is no silicon channel, gate metal or fixed charge, and the layer was put at the interface by hand. The potentials have no explicit long-range electrostatics. PET-MAD's energies favour large dipoles more than r²SCAN's do, so it probably exaggerates differences between layers. The slab's free faces can set its gap. The melt's height is fixed by an assumed volume for each oxide, which the added thickness mostly repeats.", "note": "This is one small glass. Its step scatters from glass to glass by 0.6 to 1.2 V, depending on the layer, so only the mean of many is a prediction. A state's shares are as the DFT code divides it among the atoms, and another division would give other shares.", "zero_of_the_shifts": "The blank only adds HfO₂ to HfO₂, which should shift nothing, yet its vacuum step lies 0.26 ± 0.05 V from that of the stack with no layer, for an unknown cause. So the zero of these shifts is unsure by about that much, and those from the blank were mostly more negative than the measured ones.", "threshold_shift_of_all_cells_V": {"mean": -0.716, "standard_error": 0.081, "cells": 128, "mean_from_the_stack_with_no_layer": -0.451}, "r2SCAN": {"vacuum_step_hafnia_less_silica_eV": -2.028, "slab_gap_eV": 2.011, "highest_filled_state_shares": {"Si": 0.03, "O": 0.7, "Hf": 0.0, "Te": 0.24, "La": 0.03}, "lowest_empty_state_shares": {"Si": 0.02, "O": 0.42, "Hf": 0.05, "Te": 0.51, "La": 0.0}, "threshold_shift_V": 0.61, "largest_force_left_eV_per_angstrom": 0.596, "dopants": {"La": {"effective_coordination_number": 5.28, "oxygen_bond_angstrom": 2.426, "share_of_its_oxygens_on_Si": 0.46, "share_of_its_oxygens_on_Hf": 0.46}, "Te": {"effective_coordination_number": 3.07, "oxygen_bond_angstrom": 1.914, "share_of_its_oxygens_on_Si": 0.47, "share_of_its_oxygens_on_Hf": 0.16}}, "Si_O_Si_bridges": 40, "oxygens_on_one_Si": 16, "O_O_bonds": 0}, "structure_from_the_learned_potentials": {"cell_angstrom": [10.5, 10.5, 30.0], "elements": "Si O O Si Si Si Si O O Si Si O Si O O O O O O Si O O Si O O O O Si O Si O Si O O O O O O Si O O O Si O Si O Si Si O Si O Si Si O O Si O O O O O O O Si O Si O O O O O O O O O Hf Hf Hf O O O Hf O Hf O Hf O Hf Hf Hf O O O Hf O O Hf Hf O O Hf Hf O O O Hf O O Hf O O Hf O O O O O Hf Hf O O Hf O O Hf O O Hf Hf O O O O O O O O O O O Hf O O O O O O Te O La Te O O O O O La Te Te Te O O O O O O Te", "tags": "00011000001101010111011001100101111101110100111110001101111001001010101012121222221222212211211211212121112211121121212211221222211121121121112211111111111111111111111", "positions_angstrom": [[0.76, 0.581, 5.887], [4.452, 4.374, 8.053], [8.65, 3.185, 6.776], [0.995, 1.11, 16.348], [10.23, 4.878, 10.409], [4.683, 7.5, 6.587], [5.706, 1.906, 5.98], [0.191, 9.733, 6.594], [2.17, 0.05, 5.235], [8.631, 1.666, 6.187], [6.13, 6.886, 10.526], [4.561, 6.773, 10.208], [9.533, 9.768, 7.736], [2.462, 6.583, 15.258], [4.379, 6.017, 5.974], [0.956, 3.952, 10.96], [1.183, 1.844, 6.812], [1.537, 0.517, 10.717], [9.115, 4.743, 11.592], [7.871, 1.419, 11.746], [5.341, 3.475, 5.715], [5.579, 10.005, 9.28], [7.544, 4.4, 11.877], [3.704, 10.429, 7.49], [3.813, 7.754, 7.942], [4.106, 10.173, 11.486], [0.126, 6.476, 10.441], [9.352, 4.511, 7.38], [2.787, 3.875, 6.076], [1.485, 6.68, 16.553], [4.206, 8.718, 5.596], [9.269, 6.274, 17.174], [10.262, 9.894, 9.154], [8.093, 7.359, 16.718], [8.048, 1.56, 13.31], [6.672, 0.388, 11.446], [7.197, 1.58, 5.437], [6.179, 8.342, 11.294], [3.23, 4.325, 9.132], [6.591, 5.585, 11.347], [8.646, 0.603, 7.43], [3.738, 3.969, 10.578], [1.56, 3.396, 7.024], [2.054, 3.38, 8.569], [3.275, 7.144, 9.314], [1.769, 5.353, 17.488], [1.054, 7.615, 11.14], [3.084, 0.911, 11.008], [2.235, 8.097, 10.12], [7.62, 7.162, 7.735], [9.89, 1.242, 5.194], [4.726, 0.668, 8.52], [5.622, 9.825, 10.9], [0.327, 10.168, 16.02], [8.622, 8.436, 7.732], [0.039, 10.399, 10.65], [7.11, 6.906, 9.242], [3.831, 1.408, 9.648], [10.301, 2.23, 16.282], [9.582, 4.357, 8.976], [0.354, 4.46, 6.745], [0.164, 8.966, 11.515], [4.675, 0.869, 5.26], [4.265, 4.461, 6.429], [9.284, 0.859, 11.054], [3.661, 10.243, 5.865], [2.48, 5.78, 9.051], [8.454, 5.859, 7.151], [1.735, 6.978, 12.495], [5.608, 1.663, 7.597], [7.375, 2.911, 11.194], [6.298, 7.531, 6.848], [4.507, 6.109, 18.948], [6.641, 1.499, 24.804], [7.652, 5.089, 20.878], [5.203, 1.498, 23.278], [6.215, 1.568, 19.238], [10.458, 4.994, 23.274], [6.315, 10.247, 22.991], [9.086, 4.992, 24.742], [3.789, 6.754, 22.798], [10.453, 1.498, 23.275], [1.285, 3.703, 13.732], [5.201, 8.499, 23.284], [3.787, 10.251, 22.796], [7.788, 10.246, 24.376], [9.048, 3.238, 22.79], [3.637, 6.652, 20.645], [7.791, 6.746, 24.376], [7.792, 3.243, 24.374], [8.786, 4.773, 17.092], [4.169, 9.542, 15.848], [3.83, 8.503, 24.756], [8.634, 2.761, 17.416], [4.839, 3.213, 18.996], [9.041, 6.748, 22.791], [3.888, 10.311, 20.642], [8.782, 10.15, 20.682], [1.389, 8.498, 24.803], [10.19, 4.933, 21.039], [2.538, 6.748, 24.38], [8.796, 3.283, 20.697], [6.324, 3.246, 22.983], [7.613, 8.554, 21.169], [10.239, 10.425, 19.215], [1.019, 1.459, 19.619], [1.075, 3.246, 22.983], [6.647, 4.994, 24.804], [0.773, 8.614, 19.111], [5.137, 10.428, 19.095], [2.258, 1.519, 15.371], [2.54, 3.246, 24.377], [2.529, 1.501, 20.925], [1.808, 6.998, 19.871], [1.068, 6.748, 22.99], [4.539, 8.438, 21.094], [1.066, 10.249, 22.99], [8.603, 6.945, 20.711], [2.536, 10.249, 24.38], [9.082, 8.498, 24.746], [7.095, 6.762, 19.096], [6.092, 4.98, 19.479], [3.831, 1.498, 24.752], [3.796, 3.244, 22.794], [3.568, 3.222, 20.709], [6.316, 6.749, 22.992], [1.395, 4.995, 24.803], [10.452, 8.499, 23.276], [5.207, 4.995, 23.279], [4.991, 4.931, 21.16], [7.601, 2.849, 15.656], [10.183, 8.404, 20.981], [9.038, 10.249, 22.789], [2.463, 4.938, 20.998], [5.024, 1.6, 21.129], [6.642, 8.497, 24.806], [1.746, 1.226, 17.749], [5.305, 4.405, 16.03], [1.389, 1.501, 24.804], [10.427, 6.528, 16.058], [1.054, 5.08, 19.521], [7.409, 3.434, 19.033], [3.835, 4.997, 24.748], [9.081, 1.493, 24.749], [10.164, 1.569, 21.201], [4.803, 1.846, 15.754], [8.349, 9.07, 18.79], [3.343, 7.3, 13.693], [1.54, 8.054, 17.369], [9.652, 3.035, 14.032], [2.481, 3.95, 12.25], [7.686, 1.384, 20.634], [9.874, 6.595, 18.734], [2.086, 9.448, 13.957], [0.17, 0.881, 13.526], [2.12, 3.333, 19.18], [3.32, 3.455, 16.976], [6.933, 8.284, 17.926], [6.029, 3.274, 14.713], [3.801, 0.407, 14.72], [7.541, 1.16, 17.832], [10.038, 3.041, 19.062], [2.189, 9.8, 19.746], [7.487, 4.37, 13.501], [3.002, 2.026, 12.2], [4.22, 5.75, 13.352], [0.231, 9.655, 14.138]]}, "structure_after_r2SCAN": {"cell_angstrom": [10.5, 10.5, 30.0], "elements": "Si O O Si Si Si Si O O Si Si O Si O O O O O O Si O O Si O O O O Si O Si O Si O O O O O O Si O O O Si O Si O Si Si O Si O Si Si O O Si O O O O O O O Si O Si O O O O O O O O O Hf Hf Hf O O O Hf O Hf O Hf O Hf Hf Hf O O O Hf O O Hf Hf O O Hf Hf O O O Hf O O Hf O O Hf O O O O O Hf Hf O O Hf O O Hf O O Hf Hf O O O O O O O O O O O Hf O O O O O O Te O La Te O O O O O La Te Te Te O O O O O O Te", "tags": "00011000001101010111011001100101111101110100111110001101111001001010101012121222221222212211211211212121112211121121212211221222211121121121112211111111111111111111111", "positions_angstrom": [[0.76, 0.581, 5.887], [4.452, 4.374, 8.053], [8.65, 3.185, 6.776], [1.205, 1.133, 16.481], [10.243, 4.856, 10.414], [4.683, 7.5, 6.587], [5.706, 1.906, 5.98], [0.191, 9.733, 6.594], [2.17, 0.05, 5.235], [8.631, 1.666, 6.187], [6.155, 6.878, 10.535], [4.595, 6.734, 10.194], [9.533, 9.768, 7.736], [2.096, 6.342, 15.329], [4.379, 6.017, 5.974], [0.951, 3.9, 10.949], [1.183, 1.844, 6.812], [1.535, 0.483, 10.766], [9.127, 4.727, 11.608], [7.885, 1.394, 11.854], [5.341, 3.475, 5.715], [5.616, 10.05, 9.307], [7.565, 4.395, 11.911], [3.704, 10.429, 7.49], [3.813, 7.754, 7.942], [4.125, 10.17, 11.502], [0.165, 6.443, 10.477], [9.352, 4.511, 7.38], [2.787, 3.875, 6.076], [1.444, 6.298, 16.811], [4.206, 8.718, 5.596], [9.249, 6.26, 17.796], [10.229, 9.925, 9.175], [8.344, 7.594, 17.439], [8.057, 1.591, 13.425], [6.69, 0.362, 11.552], [7.197, 1.58, 5.437], [6.186, 8.336, 11.288], [3.237, 4.315, 9.125], [6.613, 5.587, 11.39], [8.646, 0.603, 7.43], [3.78, 3.929, 10.546], [1.56, 3.396, 7.024], [2.054, 3.38, 8.569], [3.297, 7.132, 9.325], [2.006, 5.049, 17.724], [1.086, 7.583, 11.193], [3.09, 0.888, 11.02], [2.274, 8.067, 10.175], [7.62, 7.162, 7.735], [9.89, 1.242, 5.194], [4.726, 0.668, 8.52], [5.641, 9.832, 10.926], [0.502, 10.201, 16.16], [8.622, 8.436, 7.732], [0.039, 10.359, 10.693], [7.132, 6.886, 9.249], [3.799, 1.38, 9.637], [10.552, 2.301, 16.447], [9.582, 4.357, 8.976], [0.354, 4.46, 6.745], [0.17, 8.919, 11.53], [4.675, 0.869, 5.26], [4.265, 4.461, 6.429], [9.303, 0.82, 11.186], [3.661, 10.243, 5.865], [2.492, 5.773, 9.063], [8.454, 5.859, 7.151], [1.735, 6.952, 12.567], [5.608, 1.663, 7.597], [7.386, 2.884, 11.295], [6.298, 7.531, 6.848], [5.053, 5.747, 19.153], [7.265, 1.201, 25.09], [8.247, 4.794, 21.124], [5.826, 1.2, 23.564], [6.834, 1.138, 19.474], [11.082, 4.695, 23.56], [6.939, 9.949, 23.277], [9.709, 4.694, 25.028], [4.413, 6.455, 23.085], [11.077, 1.199, 23.561], [1.376, 3.66, 13.695], [5.824, 8.201, 23.57], [4.411, 9.953, 23.082], [8.412, 9.948, 24.662], [9.671, 2.94, 23.077], [4.238, 6.299, 20.883], [8.415, 6.448, 24.662], [8.415, 2.945, 24.66], [8.337, 4.93, 18.006], [4.112, 9.475, 16.123], [4.453, 8.205, 25.042], [8.934, 2.833, 17.628], [5.415, 2.887, 19.239], [9.665, 6.45, 23.078], [4.341, 10.06, 20.905], [9.294, 9.887, 21.02], [2.013, 8.2, 25.089], [10.791, 4.656, 21.36], [3.162, 6.45, 24.667], [9.356, 2.973, 20.98], [6.948, 2.948, 23.269], [8.23, 8.299, 21.576], [10.611, 10.016, 19.453], [1.546, 1.076, 19.845], [1.698, 2.947, 23.269], [7.27, 4.696, 25.09], [1.252, 8.276, 19.436], [5.36, 10.274, 19.25], [2.464, 1.521, 15.498], [3.164, 2.948, 24.663], [3.067, 1.226, 21.19], [2.397, 6.675, 20.07], [1.691, 6.45, 23.276], [5.032, 8.162, 21.258], [1.689, 9.951, 23.276], [9.13, 6.647, 21.119], [3.16, 9.951, 24.666], [9.705, 8.2, 25.032], [7.415, 6.749, 19.732], [6.756, 4.717, 19.656], [4.455, 1.2, 25.038], [4.42, 2.946, 23.081], [4.2, 2.908, 20.952], [6.94, 6.451, 23.278], [2.018, 4.697, 25.089], [11.076, 8.2, 23.562], [5.831, 4.697, 23.565], [5.612, 4.652, 21.408], [8.007, 3.176, 15.823], [10.776, 8.113, 21.325], [9.661, 9.95, 23.075], [3.061, 4.618, 21.264], [5.6, 1.252, 21.401], [7.265, 8.199, 25.092], [1.952, 1.11, 17.893], [5.554, 4.333, 16.073], [2.012, 1.203, 25.091], [10.321, 5.994, 16.616], [1.612, 4.707, 19.827], [7.894, 3.007, 19.491], [4.458, 4.699, 25.034], [9.705, 1.194, 25.035], [10.762, 1.278, 21.438], [5.047, 1.652, 16.005], [7.863, 9.57, 19.371], [3.229, 7.127, 13.95], [1.558, 7.71, 17.57], [9.852, 2.942, 14.068], [2.516, 3.93, 12.187], [8.259, 1.111, 20.99], [10.128, 6.539, 19.192], [2.162, 9.42, 14.038], [0.202, 0.793, 13.681], [2.676, 3.001, 19.476], [3.83, 3.224, 17.265], [6.884, 8.192, 18.594], [6.384, 3.231, 14.814], [4.018, 0.354, 14.959], [7.899, 1.237, 17.784], [10.518, 2.927, 19.287], [2.6, 9.632, 19.95], [7.502, 4.404, 13.555], [3.028, 2.031, 12.185], [4.132, 5.608, 13.6], [0.348, 9.592, 14.33]]}, "run_times": ["melt and quench of 2 cells with the learned potential PET-MAD, 64 runs (167 atoms): 2,096 to 5,328 s each on 4 vCPUs (AMD EPYC, Intel Xeon).", "r²SCAN relaxation, 128 runs (167 atoms): 142 to 1,165 s each on 16 vCPUs (AMD EPYC, Intel Xeon).", "HSE06 single point, 4 runs (167 atoms): 651 to 1,505 s each on 16 vCPUs (AMD EPYC, Intel Xeon)."]}